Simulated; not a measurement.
{"formula": "Na2PbV2O7", "space_group": "R32", "property": "orbital make-up of the electronic states", "method": {"name": "r²SCAN, with Löwdin's projections of the states", "program": "our DFT code", "known_error": "In our tests on 61 crystals, our DFT code and VASP agreed within 0.05 eV on a centre and 1 point on a share nine times in ten, but another choice of orbitals often changes a share by 10 to 60% of itself, and typically moves a centre by 0.1 eV, or by 0.3 for an early metal's d and 0.7 for a metal's p."}, "notes": ["Our DFT code projects the states on free atoms' orbitals, made orthogonal by Löwdin's method, and our own script averages over energy, so counts and shares are approximate.", "A shell's centre is the mean energy of the middle 80% of its filled states, over all its element's atoms, and its marks are the means around their 10% and 90% points. Its count includes its share of the bonds, so a formally empty shell has one too.", "What a shell has below the lowest energy that is counted, as in the 2s bands of N, O and F, is left out, so its count can be short.", "Energies are from the valence-band top, and states are counted down to −12 eV, or −17 for Pb 6s. A shell may have gaps between its marks, so its centre is a mean and needn't be a level. Weight in a distant band can pull a mark far out, and the centre too.", "The shares of the highest filled and the lowest empty state are means over any states that are degenerate with them. Those within 0.3 eV can differ, since a flatter band nearby can outweigh that state.", "The rest of the states lies in shells that aren't named, such as most elements' outer s, or in no orbital, as between the atoms. Most metals' empty p shells aren't projected on, so their neighbours' counts and shares take in part of that weight.", "These states are calculated without spin–orbit coupling, which would split Pb 6p.", "The remaining notes are on the crystal's structure and ground state.", "In a chromate or an alkali metal's vanadate, the gap in r²SCAN can be too wide, as four were by 15 to 23% in our tests.", "With spin–orbit coupling a gap in r²SCAN is usually too narrow, so it needn't be nearer the real one than the gap without."], "structure": {"cell": {"a": 5.83, "c": 22.976}, "sites": [["Na", "6c", 0, 0, 0.2656], ["Pb", "3a", 0, 0, 0], ["V", "6c", 0, 0, 0.4225], ["O", "3b", 0, 0, 0.5], ["O", "18f", 0.0255, 0.2846, 0.6023]], "relaxed_in": "r²SCAN", "starting_structure": "a calculated one from the Alexandria database"}, "values": {"filled_shells": {"Pb 6s": {"electrons_per_atom": 1.8, "centre_eV": -5.12, "lower_mark_eV": -6.7, "upper_mark_eV": -0.2}, "Pb 6p": {"electrons_per_atom": 0.8, "centre_eV": -3.35, "lower_mark_eV": -3.9, "upper_mark_eV": -1.6}, "V 3d": {"electrons_per_atom": 3.0, "centre_eV": -3.33, "lower_mark_eV": -4.3, "upper_mark_eV": -2.2}, "O 2p": {"electrons_per_atom": 4.9, "centre_eV": -2.3, "lower_mark_eV": -3.9, "upper_mark_eV": -0.8}}, "shares_within_0.3_eV_of_the_valence_band_top_percent": {"O 2p": 68, "Pb 6s": 19, "V 3d": 6, "the rest": 6}, "shares_within_0.3_eV_of_the_conduction_band_bottom_percent": {"V 3d": 68, "O 2p": 23, "Pb 6p": 5, "the rest": 4}, "shares_of_the_highest_filled_state_percent": {"O 2p": 69, "Pb 6s": 18, "V 3d": 3, "the rest": 10}, "shares_of_the_lowest_empty_state_percent": {"V 3d": 69, "O 2p": 20, "Pb 6p": 7, "the rest": 4}}, "ground_state": {"method": "r²SCAN", "program": "our DFT code", "energy_above_hull_meV_per_atom": 76, "magnetic_order": "none"}, "run_times": {"this_property": ["Our DFT code, r²SCAN single point with density of states (12 atoms, 5×5×5 k-mesh, 11×11×11 k-mesh for the density of states): 45 s on 16 vCPUs (Intel Xeon)."]}}